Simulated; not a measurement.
{"formula": "Y4Hf3O12", "space_group": "P-1", "property": "point defect", "of": {"defect": "Al on Hf's site", "site": ["Hf", "2i", 0.4911, 0.9929, 0.7467]}, "method": {"name": "r²SCAN supercell at one k-point, searched from several starting structures in PBEsol, relaxed in VASP, given its energies by single points in our DFT code, corrected for its size, and set against HSE06's band edges", "program": "VASP 6.6.1 for the supercells' structures, with our DFT code for their energies, our DFT code for the band edges and the permittivity, and pydefect 0.10.1 for the correction", "known_error": "Twenty-four acceptors' levels were 0.26 eV from measured ones on average, and mostly too deep; formation energies were 0.5 eV off for Schottky and Frenkel pairs, nearly all in halides, and a like calculation of neutral oxygen vacancies was 0.8 eV off. All those tests but the oxygen vacancies' had VASP's energies for the supercells, and not our DFT code's. The cells weren't relaxed again in our DFT code, which would usually change the energies only slightly. A capture's relaxation and emission peak are more sensitive to that."}, "notes": ["Each charge's spin was chosen at a k-point that splits degenerate levels, and in PBEsol unless another came close there, so a higher one may be the true one. Only the nearest neighbours are listed, so longer bonds may be left out. HSE06 often makes so wide a gap too narrow, by a few tenths of an eV or, in the widest, by over 2 eV, so levels may lie further from one edge or both than is given, and one just inside the true gap may be missed. The edges' error also passes into the formation energies of charged states, and of those with a shallow or localised carrier.", "The remaining notes are on the crystal's structure and ground state.", "The gap in r²SCAN is typically 20 to 30% too narrow, by our tests."], "caution": "Some of these results are doubtful; see the notes after them.", "values": {"host_band_gap_eV": 6.12, "stable_charges": [0, -1], "further_charges_may_be_stable": true, "transition_levels": [{"charges": "0/-1", "above_valence_band_eV": 1.32, "below_conduction_band_eV": 4.8}], "formation_energy_with_fermi_level_at_valence_band_top_eV": {"0": 2.43, "-1": 3.75}, "formation_energy_with_fermi_level_in_mid_gap_eV": 0.69, "growth_for_these_energies": {"favours_the_defect": "most", "chemical_potentials_from_elements_at_0_K_eV": {"Al": -6.86, "Hf": -9.37}, "in_equilibrium_with": ["O₂ gas at 1000 K and 1 bar", "solid Y₂O₃ from the Materials Project", "solid YAlO₃ from the Materials Project"]}, "unpaired_electrons": {"0": 1, "-1": 0}, "capture_of_a_carrier": {"charge_before": 0, "captures": "electron", "zero_phonon_line_eV": 4.8, "relaxation_energy_eV": 1.51, "mean_phonon_energy_meV": 60, "huang_rhys_factor": 25.0, "classical_barrier_to_nonradiative_capture_eV": 1.79, "emission_peak_if_radiative_eV": 3.29, "emission_width_at_300_K_eV": 0.78}}, "structure": {"cell": {"a": 6.336, "b": 6.432, "c": 12.714, "alpha": 99.26, "beta": 99.21, "gamma": 99.31}, "sites": [["Y", "2i", 0.1139, 0.1332, 0.4016], ["Y", "2i", 0.1909, 0.3888, 0.6822], ["Y", "2i", 0.2045, 0.3902, 0.1815], ["Y", "2i", 0.358, 0.6951, 0.9483], ["Hf", "2i", 0.1073, 0.1426, 0.9055], ["Hf", "2i", 0.3525, 0.6708, 0.4476], ["Hf", "2i", 0.4911, 0.9929, 0.7467], ["O", "2i", 0.0647, 0.8337, 0.9622], ["O", "2i", 0.0698, 0.4129, 0.8426], ["O", "2i", 0.0916, 0.8182, 0.4615], ["O", "2i", 0.0952, 0.4338, 0.343], ["O", "2i", 0.1796, 0.0545, 0.7165], ["O", "2i", 0.1851, 0.0328, 0.2039], ["O", "2i", 0.3132, 0.402, 0.028], ["O", "2i", 0.3287, 0.423, 0.534], ["O", "2i", 0.4223, 0.076, 0.9046], ["O", "2i", 0.4263, 0.7005, 0.2944], ["O", "2i", 0.4273, 0.6835, 0.7783], ["O", "2i", 0.476, 0.1161, 0.4106]], "relaxed_in": "r²SCAN", "starting_structure": "a guess, made by putting other elements into another crystal's structure, and relaxing or resizing it with learned potentials"}, "ground_state": {"method": "r²SCAN", "program": "our DFT code", "energy_above_hull_meV_per_atom": 10, "magnetic_order": "none"}, "notes_on_the_results": {"notes": ["Charges from +3 to −1 were calculated, in a supercell of 114 atoms whose images lie 9.7 Å apart. There, at one mean-value k-point, away from Γ, VASP relaxed 21 defect structures with PBEsol, and then, with r²SCAN, the best at each charge that the defect held. A relaxation stops, often at its first step in the second functional, once it is predicted to gain under 4 meV more in the first or 8 meV in the second, and that gain is counted. One that runs out of steps may have up to 50 meV left. The size correction (after Kumagai and Oba) uses a static permittivity of 17 to 21 by axis. Of three sites it is on the one that is lowest at a charge of −1, by 0.28 and 0.57 eV in PBEsol. Its other charges were started only there, and on another site its levels may differ.", "Aligned by the mean electrostatic potential, HSE06's valence-band top lies 0.73 eV below r²SCAN's, and its conduction-band bottom 0.34 eV above r²SCAN's, whose gap is 5.05 eV with the supercell's settings. These values leave out spin–orbit coupling, which hardly changes the ground state's gap. Unless it is said below, a deep level stays put while those edges move, so its depth changes by that edge's shift.", "The formation energies and levels are from single points in our DFT code with r²SCAN, at the same k-point, on the structures that VASP relaxed: the perfect cell's and the defect's at charges of +3, +2, +1, 0 and −1. The elements' energies are our DFT code's too, as the chemical potentials are. The structures, the spins, the orbitals that decide which states count and the relaxation that follows a capture are VASP's. So are r²SCAN's own gap and band edges above, and the energy by which the perfect crystal traps a carrier, which therefore compares only roughly with the energies here.", "At a charge of −1, it has 6 O at 1.94 to 2.08 Å, where Hf had 6 O at 2.06 to 2.13 Å. At a charge of 0, with one unpaired electron and 86% of the atoms' spin on two O, it has 6 O at 1.89 to 2.10 Å, where Hf had 6 O at 2.06 to 2.13 Å. At a charge of +1, with two unpaired electrons and 72% of the atoms' spin on three O, it has 6 O at 1.90 to 2.06 Å, where Hf had 6 O at 2.06 to 2.13 Å. At a charge of +2, with one unpaired electron and 70% of the atoms' spin on three O, it has 6 O at 1.77 to 2.08 Å, where Hf had 6 O at 2.06 to 2.13 Å, and lies 0.4 Å off the site, and one O atom has moved 0.8 Å off its site, and two O have formed a bond of 1.45 Å.", "At a charge of 0 the defect can capture an electron from the conduction-band bottom, which frees 4.80 eV. The atoms then move, by 4.1 amu^½ Å in mass-weighted distance, and give 1.51 eV to phonons, so the emission peaks at 3.29 eV. Of that relaxation, 0.33 eV is the correction for the cell's size, mostly for the ions' polarisation beyond it. The motion and its forces are only those within the cell. By the forces that set off that motion, the phonons' mean energy is 60 meV, and so the Huang–Rhys factor is 25. That makes the band 0.71 eV wide at half its height in the cold, and 0.78 eV at 300 K. The two states' parabolas cross 1.8 eV up, which is the classical barrier to capture without light. Any error in HSE06's gap passes into these energies. Stiff modes rule the phonons' mean energy, so the Huang–Rhys factor is a lower bound. The electron is taken from its band's edge, though by this method it first traps itself in this crystal, by 0.70 eV, which would lower the zero-phonon line by as much. In our tests in GaN, this method's emission peaks were 0.15 to 0.9 eV too low.", "At a charge of +2 the last hole lies on the host, is repelled by the defect, and is bound by less than the valence-band top moves from r²SCAN to HSE06, so that charge isn't counted. At a charge of +1, but for the move of the valence-band top to HSE06's, holes are bound hardly more deeply than in the perfect crystal, if at all, and may lie on the host. So that charge isn't counted. Whether a charge more positive than 0 is stable isn't known, since that turns on an energy that this method can't give.", "These numbers aren't settled, and are only for information. With the Fermi level at the valence-band top, the formation energy came out at 2.15 eV at a charge of +3, 0.98 eV at +2 and 1.50 eV at +1. Counted from the valence-band top, the runs put the level (+2/+1) at 0.52 eV and the level (+1/0) at 0.93 eV.", "O₂ is taken as no richer than at 1000 K and 1 bar, and all else is at 0 K. With the Fermi level less than 2.37 eV below the conduction-band bottom its energy is below zero, so it would form until it had pushed the Fermi level back.", "The remaining notes are on the crystal's structure and ground state.", "The crystal lies 10 meV per atom above another structure of this formula, one from our own calculations in space group P-1 too but with its atoms arranged differently."]}, "run_times": {"this_property": ["Our DFT code, r²SCAN single point (38 atoms, 24 k-points): 10 s on 16 vCPUs (AMD EPYC).", "Our DFT code, HSE06 single point with band energies (38 atoms, 12 k-points, bands at 6 k-points): 7.8 min on 16 vCPUs (AMD EPYC).", "Our DFT code, r²SCAN single point with band energies (38 atoms, 50 k-points, bands at 4 k-points): 20 s on 16 vCPUs (Intel Xeon).", "Our DFT code, r²SCAN DFPT Γ-point phonons, permittivity and Born charges with their ground state (38 atoms, 24 k-points, further k-points of its own for the field's response): 3.6 min on 16 vCPUs (AMD EPYC).", "pydefect, finite-size charge corrections, 24 runs: 2 to 3 s each on 4 vCPUs (AMD EPYC), summing to 57 s.", "Our DFT code, r²SCAN single point, 6 runs (114 atoms, 1 k-point): from 61 s (charged cell) to 6.0 min (spin-polarised, charged cell) on 4 vCPUs (Intel Xeon), summing to 15 min.", "Its runs, timed or not, include those on the perfect crystal, and any on an element, but not those behind its hull of competing phases."]}}